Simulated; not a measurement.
{"material": "amorphous SiO₂/largely crystalline HfO₂ with an oxide layer of 75% Ti and 25% Eu", "family": "dipole layers between amorphous silica and largely crystalline hafnia", "design": {"dopant": "Eu", "codopant": "Ti", "share": 75}, "added_cations_1e14_per_cm2": {"Eu": 1.81, "Ti": 5.44}, "method": "Learned potentials made this structure. NEP89 quenched the two films, and PET-MAD relaxed them, and then, with every mass set to 25 u, melted the middle of the stack at 5000 K, held it at 3200 K for 4.5 ps, cooled it to 1400 K in 9 ps and then to 100 K, and relaxed it. r²SCAN in VASP at 420 eV (PAW, Γ point, dipole correction) then relaxed it for up to 12 steps, towards 0.12 eV/Å. Atoms tagged 0 stayed where the potentials put them, and those tagged 2 moved as one body. A threshold shift is the vacuum step of a blank, which is the same stack with a layer of HfO₂, less this stack's. The learned potential is poor for open 4f shells, so it melted Y in place of Eu, and only the DFT relaxation tells the two apart. There Eu is trivalent, with its 4f electrons held in the core, so their levels are left out of the gap. Our DFT code has no PAW file of Eu, Gd or Yb with 4f in the core, so VASP calculated these cells. The undoped ones are our DFT code's.", "check_against_measurements": "This method missed its check: for six elements, differences between mean shifts were 0.32 V off, where 0.25 was allowed and predicting no change gives 0.44. That supports a large change's direction, and not its size. The other quantities are unchecked. No measured shift was compared for Eu. Measured with Ti alone, in other stacks: about +0.25 V for 1 nm of its oxide (Maeng et al., Applied Physics Letters 96, 082905, 2010).", "limits": "There is no silicon channel, gate metal or fixed charge, and the layer was put at the interface by hand. The potentials have no explicit long-range electrostatics. PET-MAD's energies favour large dipoles more than r²SCAN's do, so it probably exaggerates differences between layers. The slab's free faces can set its gap. The melt's height is fixed by an assumed volume for each oxide, which the added thickness mostly repeats.", "note": "This is one small glass. Its step scatters from glass to glass by 0.6 to 1.2 V, depending on the layer, so only the mean of many is a prediction. A state's shares are of its weight inside VASP's PAW spheres, and another division would give other shares.", "zero_of_the_shifts": "The blank only adds HfO₂ to HfO₂, which should shift nothing, yet its vacuum step lies 0.26 ± 0.05 V from that of the stack with no layer, for an unknown cause. So the zero of these shifts is unsure by about that much, and those from the blank were mostly more negative than the measured ones. This layer's mean shift is negative from the blank and positive from the stack with no layer, so the calculation doesn't show which way it moves a threshold.", "threshold_shift_of_all_cells_V": {"mean": -0.197, "standard_error": 0.057, "cells": 125, "mean_from_the_stack_with_no_layer": 0.061}, "r2SCAN": {"vacuum_step_hafnia_less_silica_eV": -0.531, "slab_gap_eV": 2.338, "highest_filled_state_shares": {"Si": 0.0, "O": 0.85, "Hf": 0.07, "Ti": 0.01, "Eu": 0.07}, "lowest_empty_state_shares": {"Si": 0.01, "O": 0.1, "Hf": 0.0, "Ti": 0.87, "Eu": 0.01}, "threshold_shift_V": -1.012, "largest_force_left_eV_per_angstrom": 0.172, "dopants": {"Eu": {"effective_coordination_number": 5.01, "oxygen_bond_angstrom": 2.312, "share_of_its_oxygens_on_Si": 0.42, "share_of_its_oxygens_on_Hf": 0.33}, "Ti": {"effective_coordination_number": 4.32, "oxygen_bond_angstrom": 1.875, "share_of_its_oxygens_on_Si": 0.29, "share_of_its_oxygens_on_Hf": 0.58}}, "Si_O_Si_bridges": 41, "oxygens_on_one_Si": 13, "O_O_bonds": 0}, "structure_from_the_learned_potentials": {"cell_angstrom": [10.5, 10.5, 29.0], "elements": "Si O Si Si Si O O O O Si O O Si O O O O O Si O O Si O O Si Si O Si O Si O O O O Si O O Si O Si O O O Si Si O Si Si Si O Si O O O Si O O O O O O O O Si O O O O O Si O O Hf O Hf O O O O O O Hf O O O Hf Hf O Hf O O Hf Hf Hf O O Hf O Hf O O Hf Hf Hf O Hf O O O Hf O O Hf Hf Hf O O O O O O Hf O O Hf O O O O O O O O O O Hf O O Hf Hf O O O O O Ti Eu Ti O O O Ti O O O Ti Eu O O O O Ti Ti O O O O", "tags": "00001001110001000001110011011001110110111000011011000011100110111100100022121212221221212222211121112112212222112212212112211122222111111211111111111111111111111111111", "positions_angstrom": [[8.664, 9.329, 6.249], [10.185, 8.838, 6.188], [7.684, 6.596, 6.102], [7.259, 2.282, 8.528], [8.798, 7.53, 11.295], [2.057, 10.131, 6.17], [5.978, 1.662, 7.734], [0.038, 5.317, 12.474], [6.053, 9.477, 12.728], [2.746, 2.314, 9.149], [9.453, 3.037, 5.255], [3.985, 9.291, 7.645], [4.941, 5.082, 6.275], [9.991, 10.112, 9.682], [10.035, 4.465, 7.504], [1.264, 8.725, 8.234], [8.048, 9.364, 7.769], [1.68, 3.224, 8.301], [7.469, 8.053, 8.568], [0.748, 6.892, 14.963], [3.498, 7.38, 9.416], [2.31, 6.814, 15.478], [6.226, 5.941, 5.759], [8.746, 0.332, 5.638], [5.171, 4.335, 9.205], [3.803, 6.526, 10.775], [8.416, 2.32, 7.412], [9.206, 0.892, 10.404], [4.097, 3.153, 9.326], [5.539, 1.998, 6.188], [4.389, 0.881, 5.918], [2.324, 6.067, 11.309], [0.002, 7.531, 10.695], [7.836, 1.256, 9.628], [3.386, 0.126, 6.959], [2.353, 1.699, 10.588], [0.399, 5.03, 9.888], [2.026, 5.938, 6.122], [8.703, 0.249, 11.849], [5.166, 10.383, 11.6], [6.68, 3.674, 9.191], [6.88, 1.986, 5.266], [7.811, 8.13, 5.501], [4.512, 8.522, 8.946], [0.859, 4.606, 8.418], [10.041, 2.129, 10.891], [2.224, 0.415, 11.601], [1.22, 8.806, 6.612], [0.749, 5.931, 11.154], [4.831, 5.301, 10.463], [9.922, 4.499, 5.875], [8.8, 5.603, 5.48], [1.813, 5.718, 7.723], [5.887, 7.891, 8.428], [8.902, 5.228, 12.901], [8.353, 6.007, 11.546], [5.864, 1.367, 11.764], [4.932, 5.23, 7.879], [3.539, 5.602, 5.657], [1.852, 9.556, 10.694], [1.179, 0.687, 12.746], [0.9, 5.006, 5.359], [4.988, 9.668, 10.119], [0.7, 9.055, 9.722], [7.962, 8.153, 10.092], [8.735, 8.29, 12.687], [4.967, 3.49, 5.964], [1.839, 7.519, 5.869], [9.308, 9.847, 14.521], [8.409, 1.913, 5.841], [7.998, 6.759, 7.716], [3.024, 1.074, 8.203], [6.246, 5.239, 22.219], [7.358, 3.489, 21.929], [4.726, 0.043, 19.593], [10.079, 10.486, 21.731], [5.862, 7.997, 15.443], [7.689, 1.74, 23.743], [5.478, 3.021, 14.254], [4.88, 1.736, 23.695], [10.078, 3.482, 21.727], [3.582, 10.486, 23.318], [3.354, 3.76, 18.135], [2.11, 10.485, 21.926], [7.36, 10.491, 21.929], [1.78, 8.76, 17.93], [0.995, 1.736, 22.208], [6.081, 5.149, 20.025], [0.996, 8.736, 22.21], [2.438, 8.737, 23.74], [2.437, 1.739, 23.734], [8.834, 3.486, 23.316], [0.996, 5.235, 22.209], [9.924, 3.449, 19.564], [8.43, 3.442, 18.046], [8.72, 1.622, 19.745], [6.247, 8.74, 22.217], [0.12, 8.932, 16.424], [9.846, 6.951, 19.564], [8.806, 5.157, 19.859], [4.83, 10.489, 21.735], [7.253, 8.555, 17.849], [2.119, 5.373, 18.525], [8.834, 10.488, 23.318], [7.691, 5.237, 23.745], [2.222, 1.863, 18.144], [10.132, 1.737, 23.687], [4.881, 5.238, 23.693], [2.108, 6.986, 21.927], [6.244, 1.739, 22.218], [3.088, 10.2, 18.499], [0.774, 5.289, 20.107], [3.583, 6.985, 23.319], [3.58, 3.486, 23.318], [9.998, 0.037, 19.624], [10.077, 6.985, 21.727], [4.88, 8.736, 23.69], [0.891, 3.553, 18.195], [2.437, 5.236, 23.739], [5.913, 7.043, 18.252], [6.048, 1.726, 20.065], [8.836, 6.987, 23.318], [7.69, 8.743, 23.744], [0.749, 1.706, 20.097], [4.661, 3.516, 19.652], [6.086, 6.183, 13.673], [4.829, 6.987, 21.734], [10.132, 5.234, 23.684], [4.829, 3.486, 21.735], [2.109, 3.488, 21.922], [10.132, 8.732, 23.686], [8.446, 0.412, 17.231], [0.686, 8.805, 19.965], [5.541, 8.701, 20.128], [3.613, 5.31, 19.96], [4.888, 7.714, 13.698], [0.721, 6.895, 18.1], [7.358, 6.99, 21.934], [7.278, 1.729, 18.348], [7.286, 5.142, 18.36], [2.686, 5.508, 16.409], [6.139, 10.4, 18.137], [8.629, 8.974, 19.298], [3.159, 7.436, 18.878], [0.635, 0.339, 17.86], [7.002, 6.497, 15.212], [9.976, 1.844, 13.159], [6.622, 2.492, 13.113], [8.726, 6.059, 14.283], [8.307, 3.704, 12.958], [8.199, 7.934, 16.029], [7.892, 9.97, 13.237], [8.4, 6.806, 18.14], [3.673, 0.013, 12.232], [2.654, 8.179, 16.28], [4.71, 6.945, 19.684], [4.353, 3.677, 16.158], [6.563, 5.209, 16.36], [3.244, 6.785, 14.165], [10.359, 1.738, 15.343], [4.499, 7.524, 11.761], [9.944, 0.3, 16.212], [9.793, 7.999, 15.108], [7.611, 1.203, 13.961], [3.169, 1.927, 16.458], [5.863, 3.246, 17.959], [3.547, 1.81, 19.721]]}, "structure_after_r2SCAN": {"cell_angstrom": [10.5, 10.5, 29.0], "elements": "Si O Si Si Si O O O O Si O O Si O O O O O Si O O Si O O Si Si O Si O Si O O O O Si O O Si O Si O O O Si Si O Si Si Si O Si O O O Si O O O O O O O O Si O O O O O Si O O Hf O Hf O O O O O O Hf O O O Hf Hf O Hf O O Hf Hf Hf O O Hf O Hf O O Hf Hf Hf O Hf O O O Hf O O Hf Hf Hf O O O O O O Hf O O Hf O O O O O O O O O O Hf O O Hf Hf O O O O O Ti Eu Ti O O O Ti O O O Ti Eu O O O O Ti Ti O O O O", "tags": "00001001110001000001110011011001110110111000011011000011100110111100100022121212221221212222211121112112212222112212212112211122222111111211111111111111111111111111111", "positions_angstrom": [[8.664, 9.329, 6.249], [10.185, 8.838, 6.188], [7.684, 6.596, 6.102], [7.259, 2.282, 8.528], [8.863, 7.527, 11.274], [2.057, 10.131, 6.17], [5.978, 1.662, 7.734], [0.109, 5.167, 12.398], [6.067, 9.47, 12.71], [2.753, 2.32, 9.15], [9.453, 3.037, 5.255], [3.985, 9.291, 7.645], [4.941, 5.082, 6.275], [9.993, 10.062, 9.674], [10.035, 4.465, 7.504], [1.264, 8.725, 8.234], [8.048, 9.364, 7.769], [1.68, 3.224, 8.301], [7.469, 8.053, 8.568], [0.938, 7.017, 14.455], [3.521, 7.386, 9.468], [2.362, 6.738, 15.24], [6.226, 5.941, 5.759], [8.746, 0.332, 5.638], [5.176, 4.356, 9.22], [3.85, 6.55, 10.838], [8.416, 2.32, 7.412], [9.222, 0.869, 10.351], [4.086, 3.189, 9.332], [5.539, 1.998, 6.188], [4.389, 0.881, 5.918], [2.376, 6.027, 11.318], [0.062, 7.52, 10.68], [7.849, 1.237, 9.587], [3.386, 0.126, 6.959], [2.395, 1.696, 10.592], [0.412, 5.052, 9.866], [2.026, 5.938, 6.122], [8.646, 0.246, 11.766], [5.184, 10.357, 11.568], [6.679, 3.672, 9.192], [6.88, 1.986, 5.266], [7.811, 8.13, 5.501], [4.512, 8.522, 8.946], [0.859, 4.606, 8.418], [10.099, 2.085, 10.807], [2.269, 0.397, 11.584], [1.22, 8.806, 6.612], [0.811, 5.899, 11.144], [4.885, 5.337, 10.482], [9.922, 4.499, 5.875], [8.8, 5.603, 5.48], [1.813, 5.718, 7.723], [5.887, 7.891, 8.428], [8.978, 5.131, 12.779], [8.451, 5.99, 11.472], [5.886, 1.336, 11.62], [4.932, 5.23, 7.879], [3.539, 5.602, 5.657], [1.886, 9.56, 10.664], [1.233, 0.629, 12.741], [0.9, 5.006, 5.359], [5.004, 9.649, 10.096], [0.721, 9.035, 9.727], [7.991, 8.14, 10.088], [8.874, 8.284, 12.678], [4.967, 3.49, 5.964], [1.839, 7.519, 5.869], [9.439, 10.076, 14.274], [8.409, 1.913, 5.841], [7.998, 6.759, 7.716], [3.024, 1.074, 8.203], [6.073, 5.158, 21.902], [7.185, 3.408, 21.612], [4.617, -0.039, 19.297], [9.906, 10.405, 21.414], [6.032, 8.024, 15.549], [7.515, 1.659, 23.426], [5.384, 3.08, 13.948], [4.706, 1.655, 23.378], [9.905, 3.401, 21.41], [3.409, 10.405, 23.001], [3.144, 3.665, 17.9], [1.936, 10.404, 21.609], [7.186, 10.41, 21.612], [1.699, 8.679, 17.664], [0.821, 1.655, 21.891], [5.911, 5.055, 19.745], [0.823, 8.655, 21.894], [2.264, 8.656, 23.424], [2.264, 1.658, 23.417], [8.661, 3.405, 22.999], [0.823, 5.154, 21.892], [9.759, 3.388, 19.283], [8.274, 3.362, 17.804], [8.564, 1.529, 19.465], [6.074, 8.659, 21.9], [0.314, 9.025, 16.016], [9.644, 6.948, 19.206], [8.644, 5.145, 19.505], [4.657, 10.408, 21.418], [6.975, 8.433, 17.481], [1.924, 5.299, 18.274], [8.66, 10.407, 23.001], [7.517, 5.156, 23.428], [2.051, 1.799, 17.934], [9.958, 1.656, 23.37], [4.707, 5.157, 23.377], [1.935, 6.905, 21.61], [6.07, 1.658, 21.901], [2.994, 10.09, 18.235], [0.587, 5.216, 19.803], [3.409, 6.904, 23.002], [3.407, 3.405, 23.001], [9.82, -0.062, 19.356], [9.904, 6.904, 21.41], [4.707, 8.655, 23.374], [0.713, 3.469, 17.931], [2.264, 5.155, 23.423], [5.712, 6.876, 17.962], [5.902, 1.654, 19.752], [8.663, 6.906, 23.002], [7.517, 8.662, 23.428], [0.589, 1.646, 19.804], [4.506, 3.431, 19.357], [6.369, 6.432, 13.519], [4.656, 6.906, 21.417], [9.959, 5.153, 23.367], [4.656, 3.405, 21.419], [1.936, 3.407, 21.606], [9.959, 8.65, 23.37], [8.373, 0.432, 16.955], [0.535, 8.721, 19.674], [5.426, 8.614, 19.795], [3.442, 5.205, 19.68], [5.015, 7.75, 13.772], [0.537, 6.855, 17.782], [7.185, 6.909, 21.618], [7.149, 1.667, 18.068], [7.133, 5.058, 18.086], [2.424, 5.396, 16.182], [6.034, 10.321, 17.833], [8.522, 8.873, 18.913], [2.955, 7.314, 18.63], [0.533, 0.232, 17.696], [7.295, 6.473, 15.091], [10.016, 1.817, 13.16], [6.614, 2.5, 12.93], [8.909, 5.92, 14.182], [8.304, 3.653, 12.796], [8.41, 8.027, 15.67], [7.888, 10.017, 13.207], [8.184, 6.742, 17.722], [3.71, -0.001, 12.218], [2.728, 8.071, 16.078], [4.538, 6.82, 19.417], [4.1, 3.594, 15.866], [6.667, 5.123, 16.043], [3.567, 6.5, 14.18], [10.398, 1.854, 15.344], [4.465, 7.566, 11.862], [9.945, 0.331, 16.067], [9.957, 8.111, 14.701], [7.494, 1.204, 13.899], [2.958, 1.813, 16.209], [5.709, 3.208, 17.658], [3.424, 1.712, 19.433]]}, "run_times": ["melt and quench of 2 cells with the learned potential PET-MAD, 64 runs (167 atoms): 2,162 to 5,588 s each on 4 vCPUs (AMD EPYC, Intel Xeon).", "r²SCAN relaxation in VASP, 128 runs (167 atoms): 905 to 18,581 s each on 16 vCPUs (AMD EPYC, Intel Xeon).", "HSE06 single point in VASP, 4 runs (167 atoms): 1,545 to 2,309 s each on 16 vCPUs (AMD EPYC)."]}